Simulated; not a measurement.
{"formula": "Li2PdNpO6", "space_group": "R3", "property": "band gap", "method": {"name": "HSE06, without phonons or spin–orbit coupling", "program": "dft", "known_error": "We have no test on such magnets, and in our tests on four magnetic dioxides of actinides HSE06 missed the measured gap by 0.3 eV on average."}, "notes": ["The least direct gap is taken within one spin.", "Spin–orbit coupling, which is left out, splits a partly filled f shell, and may change this gap markedly.", "Coordinates of k are in the reciprocal axes of the conventional cell.", "The remaining notes are on the crystal's structure and ground state.", "A partly filled 5f shell has several states in r²SCAN, and a calculation can end in one that is up to 0.1 eV per atom above the lowest, with another gap and another ranking of the magnetic orders.", "The ground state's moments on neptunium are the spins alone, without the orbital moments that spin–orbit coupling brings. The real moments on neptunium, and their order, may be quite different, or they may vanish.", "r²SCAN puts the filled 5f levels of neptunium too high and the empty ones too low, so the real gap may be much wider than r²SCAN's, as it was by 1.5 to 2 eV in our tests of three dioxides.", "r²SCAN can choose the wrong magnetic order, or give one to a crystal that really has none."], "structure": {"cell": {"a": 5.199, "c": 13.938}, "sites": [["Li", "3a", 0, 0, 0], ["Li", "3a", 0, 0, 0.501], ["Pd", "3a", 0, 0, 0.213], ["Np", "3a", 0, 0, 0.7141], ["O", "9b", 0.0351, 0.338, 0.2916], ["O", "9b", 0.0412, 0.6899, 0.7936]], "relaxed_in": "r²SCAN", "starting_structure": "a calculated one from the Alexandria database"}, "values": {"band_gap_eV": 2.35, "gap_type": "indirect", "valence_top_at": "zone-boundary point k = (0, 0.5, 1)", "conduction_bottom_at": "zone-boundary point k = (0.5, 0, 0.5)", "least_direct_gap_eV": 2.63, "least_direct_gap_at": "zone-boundary point k = (0.5, 0, 0.5)", "band_gap_with_spin_orbit_eV": null}, "ground_state": {"method": "r²SCAN", "program": "dft", "energy_above_hull_meV_per_atom": 53, "band_gap_eV": 0.98, "band_gap_with_spin_orbit_eV": 0.95, "magnetic_order": "ferromagnetic"}, "notes_on_the_results": {"notes": ["Both edges belong to the majority spin.", "HSE06 with spin–orbit coupling isn't set up here for magnets. The change that the coupling makes in r²SCAN would leave a gap of 2.31 eV, but what it does to this partly filled shell there needn't hold in HSE06."]}, "run_times": {"this_property": ["HSE06 single point, 2 runs (10 atoms, 4×4×4 k-mesh, spin-polarised): 25 to 30 s each on 16 vCPUs (AMD EPYC).", "PBEsol+U single point, 2 runs (10 atoms, 3×3×3 k-mesh, spin-polarised): 3 s each on 4 vCPUs (AMD EPYC).", "PBEsol+U search for the lowest filling of the orbitals (10 atoms, 3×3×3 k-mesh, spin-polarised, light settings): 21 s on 4 vCPUs (AMD EPYC).", "Together these used 16 vCPU-minutes."]}}